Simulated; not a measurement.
{"formula": "In0.5Dy1.5O3", "space_group": "Ia-3", "property": "random alloy", "of": {"alloy": "(In1-xDyx)2O3", "x": 0.75}, "method": {"name": "r²SCAN on a special quasirandom cell of 120 atoms, at 0 K and without the entropy of mixing; the gap is HSE06's without spin–orbit coupling, self-consistent on one k-point, plus what a dense mesh adds in the end members, and with degenerate band edges averaged", "program": "Our DFT code, and icet 4.0 for the arrangement"}, "notes": ["Those differ slightly, which adds to the error of any difference between the runs, and can by itself fail a check.", "Real 4f levels can lie within the gap, and absorb light below it.", "The distances are means over each shared site's 6 nearest atoms.", "In is spread evenly over 2 kinds of site, though real atoms may prefer one.", "Dy is calculated as trivalent, with its 4f electrons held in the core, so their moment and levels are left out. Its PAW file is pslibrary's, regenerated with an added f projector that was set by agreement with VASP.", "Coordinates of k are in the reciprocal axes of the conventional cell."], "caution": "Some of these results are doubtful; see the notes after them.", "structure": {"cell": {"a": 10.496}, "sites": [[{"In": 0.25, "Dy": 0.75}, "8a", 0, 0, 0], [{"In": 0.25, "Dy": 0.75}, "24d", 0.2823, 0, 0.25], ["O", "48e", 0.0979, 0.1416, 0.6296]], "relaxed_in": "r²SCAN", "starting_structure": "one between the relaxed In2O3 and Dy2O3, both begun in the structure of In2O3, which is a measured one from the Crystallography Open Database"}, "values": {"band_gap_eV": 4.39, "band_gap_with_spin_orbit_eV": null, "gap_type": null, "bowing_at_this_x_eV": null, "end_members_gaps_in_this_structure_eV": {"In2O3": 2.6, "Dy2O3": 5.48}, "mixing_energy_meV_per_atom": 25.7, "interaction_parameter_eV_per_shared_site": 0.342, "formation_energy_eV_per_atom": -3.364, "density_g_per_cm3": 8.02, "volume_Å3_per_atom": 14.45, "volume_above_vegards_law_percent": 0.2, "mean_nearest_neighbour_distances_Å": {"In–O": 2.22, "Dy–O": 2.28}}, "ground_state": {"method": "r²SCAN", "program": "our DFT code", "energy_above_hull_meV_per_atom": 26}, "notes_on_the_results": {"notes": ["The valence top has only 29% of its weight near k = (0.5, 0, 0), unlike an end member's, so the gap counts as neither direct nor indirect. It may be narrower in a larger cell.", "The gap with spin–orbit coupling isn't given, since our DFT code can't add it with the PAW data that hold the 4f electrons of Dy in the core.", "The bowing has no value, since a band edge is unlike the end members'. Taken as they stand, the gaps would give 2.05 eV.", "That figure is of the gap from near k = (0.5, 0, 0) to Γ, which is 2.65 eV in In2O3 and 5.48 in Dy2O3.", "These calculations leave false steps in volume: in our tests it was about 2% too large with Pr or Nd and 1 to 2% too small with Dy to Tm, against about 0.5% too large with La, Y or Lu. So the end members' difference in size, and the mixing energy that comes from it, can be far off where that difference is small.", "The structure is the supercell's average, in In2O3's symmetry, and the atoms lie up to 0.13 Å from its sites. A learned potential took the relaxation's first steps, and DFT finished it.", "The formation energy is relative to tetragonal In, hcp Dy (with weak ferromagnetic 5d moments in r²SCAN; another order or stacking of that metal may lie slightly lower) and O₂ molecules.", "Another structure of this formula, one built by analogy in space group R-3, lies 20 meV per atom below the crystal. That structure has a formation energy of −3.385 eV per atom and 14.4 Å³ per atom, and is listed with 20 atoms in its primitive cell. On its own mesh of k-points, that structure's gap is 4.1 eV in r²SCAN.", "Formation energies here have false steps from one lanthanide to the next. In our tests against measurement, and relative to La₂O₃, the sesquioxides in plain r²SCAN are bound too weakly by 0.4 eV for each Pr, 0.25 for Nd and 0.1 for Sm, and too strongly for Tb to Tm. The steps are smaller in alloys. These calculations overstate the lanthanides' contraction. In our r²SCAN tests against measured cells, insulators' volumes were typically 2% too large with Pr or Nd and 1 to 2% too small with Dy to Tm, against 0.5% too large with Y, La or Lu."], "on_the_method": {"known_error": "In our tests on crystals other than halides to which it gave 4 to 6 eV, HSE06 missed 14 measured band gaps by 0.4 eV on average, nearly always too narrow, and 28 edges of absorption by as much, either way."}}, "run_times": {"this_property": ["The learned potential PET-MAD, first guess at the structure, which DFT may not use (40 atoms): 16 s on 4 vCPUs (Intel Xeon).", "Our DFT code, r²SCAN single point, 4 runs (40 atoms): from 15 s (3×3×3 k-mesh, spin-polarised) to 25 s (5×5×5 k-mesh) on 4 vCPUs, summing to 74 s.", "Our DFT code, r²SCAN single point, 3 runs (40 atoms): from 8 s (4×4×4 k-mesh) to 13 s (3×3×3 k-mesh, spin-polarised) on 16 vCPUs (AMD EPYC), summing to 32 s.", "Our DFT code, r²SCAN relaxation (40 atoms, 3×3×3 k-mesh, 4 steps): 12 s on 4 vCPUs (Intel Xeon 6975P-C).", "Our DFT code, r²SCAN relaxation, 4 runs: from 8 s (40 atoms, 3×3×3 k-mesh, 2 steps) to 83 s (120 atoms, 2×2×2 k-mesh, 4 steps) on 16 vCPUs (AMD EPYC), summing to 1.9 min.", "Our DFT code, r²SCAN single point with band energies, 2 runs (40 atoms, 3×3×3 k-mesh): 9 s (bands at 2 k-points) and 29 s (bands at 25 k-points) on 4 vCPUs.", "Our DFT code, r²SCAN single point with band energies, 3 runs: from 11 s (40 atoms, 3×3×3 k-mesh, bands at 12 k-points) to 13 min (120 atoms, 1 k-point, bands at 16 k-points) on 16 vCPUs, summing to 14 min.", "The learned potential PET-OMat, first guess at the structure, which DFT may not use (40 atoms): 16 s on 4 vCPUs (AMD EPYC).", "The learned potential PET-OMat, relaxations of the shaken end members, with the choice of their supercell (120 atoms): 58 s on 4 vCPUs (AMD EPYC).", "Our DFT code, HSE06 single point with band energies (40 atoms, 3×3×3 k-mesh, bands at 3 k-points): 89 s on 32 vCPUs (Intel Xeon).", "Our DFT code, HSE06 single point with band energies (40 atoms, 3 k-points, bands at 3 k-points): 3.1 min on 16 vCPUs (Intel Xeon).", "Our DFT code, HSE06 single point with band energies, 2 runs (40 atoms, bands at 3 k-points): 4.0 min (2×2×2 k-mesh) and 7.3 min (3 k-points) on 16 vCPUs (Intel Xeon).", "icet and the learned potential PET-OMat, search for a special quasirandom structure, and its relaxation to start DFT from (120 atoms): 66 s on 4 vCPUs (AMD EPYC).", "Our DFT code, HSE06 single point with unfolded bands, 2 runs (120 atoms, 1 k-point): 29 min (bands at 2 k-points) and 76 min (bands at 1 k-point) on 16 vCPUs.", "Together these used 37 vCPU-hours.", "Its runs, timed or not, include those on its pure end members."]}}